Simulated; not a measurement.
{"formula": "TaCu3Zn2", "space_group": "P4/mmm", "property": "orbital make-up of the electronic states", "method": {"name": "r²SCAN, with Löwdin's projections of the states", "program": "our DFT code", "known_error": "In our tests on 61 crystals, our DFT code and VASP agreed within 0.05 eV on a centre and 1 point on a share nine times in ten, but another choice of orbitals often changes a share by 10 to 60% of itself, and typically moves a centre by 0.1 eV, or by 0.3 for an early metal's d and 0.7 for a metal's p."}, "notes": ["Our DFT code projects the states on free atoms' orbitals, made orthogonal by Löwdin's method, and our own script averages over energy, so counts and shares are approximate.", "A shell's centre is the mean energy of the middle 80% of its filled states, over all its element's atoms, and its marks are the means around their 10% and 90% points. Its count includes its share of the bonds, so a formally empty shell has one too.", "In our tests against measurement (in arXiv:1505.05245 and arXiv:2007.11150), r²SCAN put the d states of Zn and Cd 1.6 to 3.2 eV too high.", "Energies are from the Fermi level, and states are counted down to −12 eV, or −17 for Ta 5d and Zn 3d. A shell may have gaps between its marks, so its centre is a mean and needn't be a level. Weight in a distant band can pull a mark far out, and the centre too.", "Densities of states are of both spins, and are converged to about 5%, except beside narrow peaks and in dips. Those at the Fermi level are averaged over about 0.1 eV, so beside a steep edge they take in its tail.", "These states are calculated without spin–orbit coupling, which would split Ta 5d."], "caution": "Some of these results are doubtful; see the notes after them.", "values": {"filled_shells": {"Ta 5d": {"electrons_per_atom": 4.3, "centre_eV": -2.25, "lower_mark_eV": -4.8, "upper_mark_eV": -0.3}, "Cu 3d": {"electrons_per_atom": 9.7, "centre_eV": -3.39, "lower_mark_eV": -4.5, "upper_mark_eV": -2.4}, "Zn 3d": {"electrons_per_atom": 10.0, "centre_eV": -7.65, "lower_mark_eV": -8.1, "upper_mark_eV": -7.0}}, "states_at_the_fermi_level_per_eV_per_atom": 0.37, "mean_states_per_eV_per_atom_in_ranges_from_the_fermi_level": {"−1.5 to 0 eV": 0.51, "−0.3 to 0 eV": 0.46, "0 to 0.3 eV": 0.33, "0 to 1.5 eV": 0.3}, "shares_at_the_fermi_level_percent": {"Ta 5d": 43, "Cu 3d": 14, "Zn 3d": 1, "the rest": 43}, "states_at_the_fermi_level_per_eV_per_atom_of_its_element": {"Ta 5d": 0.95, "Cu 3d": 0.1, "Zn 3d": 0.007}}, "structure": {"cell": {"a": 2.821, "c": 9.969}, "sites": [["Ta", "1a", 0, 0, 0], ["Cu", "1d", 0.5, 0.5, 0.5], ["Cu", "2h", 0.5, 0.5, 0.187], ["Zn", "2g", 0, 0, 0.3419]], "relaxed_in": "r²SCAN", "starting_structure": "a calculated one from the Alexandria database"}, "ground_state": {"method": "r²SCAN", "program": "our DFT code", "energy_above_hull_meV_per_atom": 53, "magnetic_order": "none"}, "notes_on_the_results": {"notes": ["Within 1.5 eV of the Fermi level the density of states, per eV and atom and averaged over about 0.1 eV, is highest (0.56) at −0.45 eV. Within 1.5 eV of the Fermi level it is lowest (0.19) at the upper end of that range.", "The rest of the states lies in shells that aren't named, such as most elements' outer s, or in no orbital, as between the atoms. At the Fermi level it is so large that the named shells are a poor description. Most metals' empty p shells aren't projected on, so their neighbours' counts and shares take in part of that weight."]}, "run_times": {"this_property": ["Our DFT code, r²SCAN single point with density of states (6 atoms, 676 k-points, 3,703-point k-mesh for the density of states): 29 s on 4 vCPUs (AMD EPYC)."]}}